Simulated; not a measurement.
{"formula": "Sr4CdF10", "space_group": "I4/m", "property": "relaxed structure and formation energy", "method": {"name": "r²SCAN", "program": "dft", "known_error": "On oxides and halides in our tests, it missed measured formation enthalpies by 0.07 eV per atom and volumes by 1% on average. Its competing phases and elements may have used any of our builds. Put on one zero, their energies agreed within 0.13 meV per atom in nine of ten, but about one magnetic run in fifty ended in another state."}, "notes": ["A learned potential took the relaxation's first steps, and DFT finished it. No distortion of lower symmetry was looked for, except any that an order of spins or orbitals brings, so the crystal may be unstable against one.", "The hull is built from a list of measured and predicted phases of these elements, in the same method. Most of those were relaxed by a learned potential and then loosely by DFT, which in a few left the potential's cell as it was.", "A label such as F1 counts that element's sites, in the structure's order.", "The formation energy is relative to fcc Sr (ferromagnetic in r²SCAN, unlike the real metal; the moments lower that metal by about 8 meV per Sr atom), hcp Cd and F₂ molecules.", "Our list of phases has no other structure of this formula, so none was compared.", "The gap of a halide in r²SCAN is typically 25 to 35% too narrow, by our tests."], "values": {"formation_energy_eV_per_atom": -3.878, "energy_above_hull_meV_per_atom": 14, "cohesive_energy_eV_per_atom": 5.01, "band_gap_eV": 6.11, "gap_is_direct": false, "least_direct_gap_eV": 6.15, "density_g_per_cm3": 4.66, "volume_Å3_per_atom": 15.51, "magnetic_order": "none", "dimensions_of_bonding": 3, "is_polar": false, "nearest_neighbours_Å": {"Cd–F": 2.39, "Sr–F": 2.48}, "neighbours": {"Sr": "8 F (2 at 2.48, 2 at 2.49 and 4 at 2.50 Å) [SrF₈ cube]", "Cd": "8 F at 2.39 Å [CdF₈ cube]", "F1": "4 Sr at 2.49 Å", "F2": "1 Cd at 2.39 Å and 3 Sr (1 at 2.48 and 2 at 2.50 Å)"}, "lowest_mixture_of_other_formulas": [{"formula": "SrF2", "space_group": "Fm-3m", "share_of_atoms": 0.8, "formation_energy_eV_per_atom": -4.24, "structure_is_from": "the Materials Project"}, {"formula": "CdF2", "space_group": "Fm-3m", "share_of_atoms": 0.2, "formation_energy_eV_per_atom": -2.495, "structure_is_from": "the Materials Project"}], "energy_above_that_mixture_meV_per_atom": 14}, "structure": {"cell": {"a": 9.024, "c": 5.714}, "sites": [["Sr", "8h", 0.2024, 0.3993, 0], ["Cd", "2a", 0, 0, 0], ["F", "4d", 0, 0.5, 0.25], ["F", "16i", 0.0972, 0.1931, 0.2408]], "relaxed_in": "r²SCAN", "before_relaxation": {"source": "a calculated one from the Alexandria database", "space_group": "I4/m", "cell": {"a": 9.144, "c": 5.784}, "sites": [["Sr", "8h", 0.2017, 0.3999, 0], ["Cd", "2a", 0, 0, 0], ["F", "4d", 0, 0.5, 0.25], ["F", "16i", 0.098, 0.1936, 0.2418]]}}, "notes_on_the_results": {"notes": ["Through its 8 F, Sr shares edges with 9 Sr and 3 Cd. Through its 8 F, Cd shares edges with 12 Sr.", "The relaxed crystal is itself among the listed phases, one from Alexandria.", "No moments survive from a start with parallel spins.", "The band gap is indirect, from the zone-boundary point k = (1, 0, 0) to Γ. The least direct gap lies at Γ. Here k is in the reciprocal axes of the conventional cell."]}, "run_times": {"relaxation_and_ground_state": ["The learned potential PET-MAD, first guess at the structure, which DFT may not use (15 atoms): 15 s on 4 vCPUs (Intel Xeon).", "r²SCAN single point, 2 runs (15 atoms): 11 s (160 k-points) and 18 s (45 k-points, spin-polarised) on 4 vCPUs (Intel Xeon).", "r²SCAN relaxation (15 atoms, 45 k-points, 4 steps): 9 s on 4 vCPUs (Intel Xeon).", "r²SCAN single point with band energies, 2 runs (15 atoms, 45 k-points): 9 s (bands at 6 k-points) and 16 s (bands at 42 k-points) on 4 vCPUs (Intel Xeon).", "Together these used 5.2 vCPU-minutes."]}}